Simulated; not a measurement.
{"formula": "W2Ru5ZnB2", "space_group": "P4/mbm", "property": "optical response and colour of a metal", "method": {"name": "r²SCAN", "program": "dft", "known_error": "In our tests on 21 metals, its reflectance near 633 nm missed the measured one by 4 percentage points in the median, but by 19 to 28 in copper, TiN and AuAl₂, and in an earlier test by 38 in VN."}, "notes": ["The spectrum is that of independent particles, without local fields or spin–orbit coupling. The free electrons' damping isn't calculated, but taken as 0.1 eV. The transitions between bands are smeared by 0.1 eV, and their lifetimes, which would smooth peaks and dips, are left out.", "A reflectance is a flat surface's at normal incidence, and the colour is that of its mirror reflection in daylight. They and ε are means over polarisations. The film is free-standing and has that mean ε, and the sunlight is AM1.5G. The sphere is far smaller than the wavelength, and a value for a range is a mean over photon energy.", "The lowest plasmon is taken as the first energy at which ε₁ rises through zero with an ε₂ under 2, or under 5 if that zero is sharp."], "caution": "Some of these results are doubtful; see the notes after them.", "values": {"unscreened_plasma_energy_of_free_electrons_eV": 3.84, "least_unscreened_plasma_energy_over_polarisations_eV": 1.77, "polarisation_of_plasmon_and_onset": "along c", "lowest_plasmon_eV": null, "interband_onset_eV": null, "reflectance_percent": {"450 nm": 55, "550 nm": 53, "633 nm": 54, "650 nm": 55}, "permittivity_at_633_nm": {"ε1": 8.9, "ε2": 27}, "interband_ε2": {"0.5 eV": 35, "0.75 eV": 22, "1 eV": 27, "1.25 eV": 34, "1.5 eV": 36, "2 eV": 25, "3 eV": 25, "5 eV": 14}, "colour_CIELAB": {"L*": 78, "a*": 0, "b*": -1, "C*": 1}, "sunlight_absorbed_by_an_opaque_piece_percent": 42, "daylight_through_a_10_nm_film_percent": 16, "width_of_hyperbolic_range_eV": 0.16, "absorption_of_a_small_sphere_in_water_um2_per_um3": {"400 to 700 nm": 8.7, "700 to 1350 nm": 3.4}, "mean_interband_ε2_from_800_to_2500_nm": 30}, "structure": {"cell": {"a": 9.235, "c": 2.896}, "sites": [["W", "4g", 0.1785, 0.6785, 0], ["Ru", "2c", 0, 0.5, 0.5], ["Ru", "8j", 0.0684, 0.2166, 0.5], ["Zn", "2a", 0, 0, 0], ["B", "4g", 0.3738, 0.8738, 0]], "relaxed_in": "r²SCAN", "starting_structure": "a calculated one from the Alexandria database"}, "ground_state": {"method": "r²SCAN", "program": "dft", "energy_above_hull_meV_per_atom": 0, "magnetic_order": "none"}, "notes_on_the_results": {"notes": ["The free electrons' plasma energy is 3.84 eV (1.8 across c and 6.2 along c). The plasmon is given for light polarised along c, where the crystal conducts best. That polarisation's ε₁ first rises through zero at 1.75 eV, but with an ε₂ of 19 that is too damped to count as a plasmon. That polarisation has no plasmon up to 24 eV.", "Up to 8 eV, the mean ε₂ of the transitions between bands has a local peak of 37 at 1.4 eV. For light polarised along c, the ε₂ of the transitions between bands is already over 1 at 0.3 eV, the lowest energy that is looked at, so no onset is given.", "At 633 nm, depending on the polarisation, it reflects 56% across c and 49% along c, a contrast of 7 points.", "The absorption of a small sphere of it in water has no strong, clear peak between 0.5 and 5 eV, but rises to 39 μm² per μm³ by 5 eV. The sphere's plasmon needs ε₁ near −3.5 and a small ε₂.", "From 0.68 eV to 0.84 eV the crystal is hyperbolic: ε₁ is negative for one polarisation and positive for another, and in both larger in size than ε₂. The loss matters least at 0.76 eV, where ε is 31 + 22i across c and −43 + 31i along c. Its lower end is set by the positive ε₁, and just beyond it ε is 28 + 28i across c. Its upper end is set by the negative ε₁, and just beyond it ε is −27 + 27i along c.", "Its free electrons move almost only along one direction. Such a metal often opens a gap by a Peierls distortion, which needs a larger cell or less symmetry than the relaxation allows."]}, "run_times": {"this_property": ["r²SCAN single point with independent-particle optics (20 atoms, 256 k-points, 279 bands, k·p interpolation between the k-points): 4.1 min on 4 vCPUs (AMD EPYC)."]}}